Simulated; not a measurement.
{"formula": "Sr3RhTi2O9", "space_group": "P-3m1", "property": "plasma frequency and Fermi velocity", "method": {"name": "r²SCAN", "program": "The DFT code and BoltzTraP2 26.3.1", "known_error": "In our tests on 28 metals, its plasma frequencies missed the measured ones by 13% in the median and were mostly too high, most of all in the magnets Fe and FeSn, at 1.7 and 2.6 times the measured."}, "notes": ["BoltzTraP2 interpolated the bands from 394 irreducible k-points. The sums over the Fermi surface are at 300 K, without spin–orbit coupling. The plasma frequency is Drude's, unscreened. All electrons are taken to have one mean free path λ, which isn't calculated. Correlations that make electrons heavier are left out.", "These are the figures of the magnetic order that is given, and can change much with that order.", "The remaining notes are on the crystal's structure and ground state.", "Without a U, r²SCAN can turn an insulating oxide or halide with moments into a metal.", "r²SCAN can give a metal moments that are too large, or that the real one lacks, and can choose the wrong order."], "caution": "The crystal's structure or ground state is in some doubt; see the notes after the results.", "structure": {"cell": {"a": 5.525, "c": 6.774}, "sites": [["Sr", "1a", 0, 0, 0], ["Sr", "2d", "1/3", "2/3", 0.3341], ["Rh", "1b", 0, 0, 0.5], ["Ti", "2d", "1/3", "2/3", 0.8336], ["O", "3e", 0.5, 0, 0], ["O", "6i", 0.1678, 0.8322, 0.6684]], "relaxed_in": "r²SCAN", "starting_structure": "a calculated one from the Alexandria database"}, "values": {"plasma_frequency_eV": 1.55, "rms_fermi_velocity_1e5_m_per_s": 2.03, "resistivity_times_mean_free_path_1e-16_ohm_m2": 43.7, "lowest_plasma_frequency_eV": 0.8, "highest_plasma_frequency_eV": 1.81, "resistivity_times_mean_free_path_along_best_axis_1e-16_ohm_m2": 32.0, "resistivity_times_mean_free_path_along_worst_axis_1e-16_ohm_m2": 162, "spin_polarisation_of_current_percent": -100}, "ground_state": {"method": "r²SCAN", "program": "dft", "energy_above_hull_meV_per_atom": 0, "magnetic_order": "ferromagnetic"}, "notes_on_the_results": {"notes": ["The plasma frequency is 1.81 eV in the ab plane and 0.80 along c, with a root mean square of 1.55.", "The resistivity times λ is 32.0 × 10⁻¹⁶ Ω m² in the ab plane and 162 along c, with a harmonic mean of 43.7.", "The mean plasma frequency is 0.00 eV for the majority spin and 1.55 eV for the minority spin, which add in squares. In these sums the two spins have 0.00 and 0.27 states per eV and atom. With one relaxation time, the current's spin polarisation is 100%, in favour of the minority spin.", "The remaining notes are on the crystal's structure and ground state.", "The Rh ions lie on a symmetry axis and, by a rough count from the net moment, may have their d level partly filled. Uniform strains that split it led to no clearly lower state, but no run started from a Jahn–Teller distortion that alternates from ion to ion. So r²SCAN could have missed a gap that needs such a distortion, or an order of the orbitals or charges.", "The ground state's Fermi level lies about 0.2 eV below a gap of about 1.8 eV, with 1 hole between them for every 15 atoms.", "The ground state leaves out spin–orbit coupling, which is strong on Rh, and can change or remove the moments, and with them the order and any gap."]}, "run_times": {"this_property": ["r²SCAN single point with band energies, 5 runs (15 atoms, 1,152 k-points, spin-polarised): from 22 s (bands at 60 k-points) to 76 s (bands at 320 k-points) on 16 vCPUs (AMD EPYC), summing to 3.5 min.", "BoltzTraP2, band interpolation and Boltzmann transport, 3 runs (15 atoms, 5 bands): from 2 s (60 irreducible k-points) to 4 s (394 irreducible k-points) on 4 vCPUs (AMD EPYC), summing to 9 s.", "Together these used 57 vCPU-minutes."]}}